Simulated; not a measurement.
{"formula": "YFeC", "space_group": "P4_2/mmc", "property": "magnetic ground state among collinear orders", "method": {"name": "r²SCAN", "program": "dft", "known_error": "On metals of V to Ni other than oxides and halides in our tests, it told rightly whether a magnet has a net moment or is an antiferromagnet in 82 of 96, made strong magnets' net moments 14% too large on average, and gave moments to 13 of 22 that have no magnetic order. Its competing phases and elements may have used any of our builds. Put on one zero, their energies agreed within 0.13 meV per atom in nine of ten, but about one magnetic run in fifty ended in another state."}, "notes": ["The moments are spins alone, and a site's is that within a sphere whose radius is about 0.4 of its atom's shortest bond.", "r²SCAN puts the magnetic metals Cr, Fe and Co too low in energy beside many of their compounds, so one that has been made can seem unstable, most of all where that element is among its competing phases.", "Plain r²SCAN's moments in the antiferromagnetic metals that we tested were about right where the measured ones are large, but 1 to 2 μB too high where those are about 2 μB or less. Plain r²SCAN also gives moments, small or large, to many metals that have no magnetic order."], "caution": "Some of these results are doubtful; see the notes after them.", "values": {"magnetic_order": "antiferromagnetic", "kind_of_order_is_decided_in_this_method": true, "net_moment_μB_per_formula_unit": 0.0, "site_moments_μB": {"Fe": [2.13, -2.13, 2.05, -2.05]}, "list_of_orders": [{"order": "spins opposed in all of the Fe–Fe pairs at 3.49 Å, all of the bridged Fe–Fe pairs at 3.68 Å and all of the other Fe–Fe pairs at 3.68 Å", "energy_meV_per_magnetic_atom": -191}, {"order": "spins opposed in none of the Fe–Fe pairs at 3.49 Å, all of the bridged Fe–Fe pairs at 3.68 Å and all of the other Fe–Fe pairs at 3.68 Å", "energy_meV_per_magnetic_atom": -71}, {"order": "spins opposed in half of the Fe–Fe pairs at 3.49 Å, all of the bridged Fe–Fe pairs at 3.68 Å and all of the other Fe–Fe pairs at 3.68 Å", "energy_meV_per_magnetic_atom": -55}, {"order": "parallel spins", "energy_meV_per_magnetic_atom": 0}]}, "structure": {"cell": {"a": 3.717, "c": 6.932}, "sites": [["Y", "2e", 0, 0, 0.25], ["Fe", "2b", 0.5, 0.5, 0], ["C", "2c", 0, 0.5, 0]], "relaxed_in": "r²SCAN", "starting_structure": "a guess, made by putting other elements into another crystal's structure, and relaxing or resizing it with learned potentials"}, "ground_state": {"method": "r²SCAN", "program": "dft", "energy_above_hull_meV_per_atom": 26}, "notes_on_the_results": {"notes": ["By their coarse meshes of k-points, the list's energies can be several meV off.", "Spins are opposed in half of the Fe–Fe pairs at 3.47 Å and in half at 3.72 Å.", "This is the lowest state found from 15 collinear starts and from another calculation's result. The list's distances and energies, per Fe, are from rougher runs with fewer k-points, on the structure relaxed from parallel spins. The order that ends lowest has half of Fe–Fe at 3.49 Å, all of bridged Fe–Fe at 3.68 Å and none of other Fe–Fe at 3.68 Å opposed. With the two compared states relaxed and with the full k-points, this state lies 209 meV per Fe below parallel spins. The order that is lowest in the list ends 8.9 meV per Fe above this one. The list leaves out further states.", "The search for the ground state also went on from the structure and moments of another calculation of this crystal, which had ended lower than its usual starts, and whose times aren't counted here. That calculation began from its own structure, in space group P4_2/mmc, which may have been a measured one."]}}